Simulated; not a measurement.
{"formula": "NaCeP2O7", "space_group": "Pnma", "property": "infrared spectrum", "method": {"name": "r²SCAN+U (U = 1 eV on Ce), from the harmonic vibrations at Γ and the Born charges, with those charges from Berry phases, and with the electronic permittivity in HSE06", "program": "dft", "known_error": "In our tests of r²SCAN on 200 measured infrared and Raman lines of 41 crystals, half of the frequencies were within 1.6% and nine in ten within 7%, soft ones worst, but no intensity was compared with a measurement; none of those tests was on a magnet."}, "notes": ["In our tests HSE06's electronic permittivity was 5% below the measured one in MnO, and 7 to 25% below PBEsol+U's in four oxides.", "By symmetry, the optical modes are 20Ag + 13B1g + 20B2g + 13B3g, seen in Raman spectra alone; 19B1u + 12B2u + 19B3u, seen in infrared spectra alone; and 13Au, seen in neither.", "Only a few kinds of bond are examined in naming a mode's motion, so it may also stretch others.", "The lines are at their harmonic, transverse frequencies, and a negative one is imaginary. Stability away from Γ wasn't calculated. Intensities are areas, averaged over directions and for a mole of the formula as it's written. A relative one has the largest as 100, and is null where symmetry forbids the line. Brackets give the direction of the field that is absorbed. Only the main shares of the kinetic energy are given.", "The remaining notes are on the crystal's structure and ground state.", "In our tests on UO₂, CeO₂ and CeF₃, the gap in r²SCAN+U was about 1 to 3 eV too narrow (against the measured gaps in Chen and Kaltsoyannis, J. Phys. Chem. C 126, 11426, 2022; Lukens et al., Chemical Science, 2023; and Itoh et al., Journal of Luminescence, 2009).", "r²SCAN+U can choose the wrong magnetic order, or give one to a crystal that really has none."], "caution": "The crystal's structure or ground state is in some doubt; see the notes after the results.", "structure": {"cell": {"a": 8.594, "b": 5.3, "c": 12.707}, "sites": [["Na", "4c", 0.1183, 0.25, 0.0781], ["Ce", "4c", 0.1845, 0.25, 0.7635], ["P", "4c", 0.0142, 0.25, 0.3184], ["P", "4c", 0.2649, 0.25, 0.4671], ["O", "4c", 0.0824, 0.25, 0.4357], ["O", "4c", 0.2655, 0.25, 0.5859], ["O", "4c", 0.3394, 0.25, 0.1767], ["O", "8d", 0.0704, 0.0077, 0.2652], ["O", "8d", 0.1608, 0.5136, 0.9217]], "relaxed_in": "r²SCAN+U (U = 1 eV on Ce)", "starting_structure": "a calculated one from the Materials Project"}, "values": {"infrared_active_lines": 50, "strongest_line_cm-1": null, "as_calculated_for_the_unstable_structure": {"strongest_line_cm-1": 1081, "its_intensity_km_per_mol": 1637, "total_intensity_km_per_mol": 7762, "highest_polar_longitudinal_frequency_cm-1": 1231, "lines": [{"frequency_cm-1": -65, "symmetry": "Au", "relative_intensity": null, "raman_active": false, "kinetic_energy": "O 78%", "motion": "turns P₂O₇ groups"}, {"frequency_cm-1": -62, "symmetry": "B3g", "relative_intensity": null, "raman_active": true, "kinetic_energy": "O 66%, Na 16%", "motion": "bends P₂O₇ groups"}, {"frequency_cm-1": -16, "symmetry": "B1g", "relative_intensity": null, "raman_active": true, "kinetic_energy": "O 60%, Na 32%"}, {"frequency_cm-1": -12, "symmetry": "B2u (∥ b)", "relative_intensity": 6, "raman_active": false, "kinetic_energy": "O 69%, Na 25%"}, {"frequency_cm-1": 45, "symmetry": "Au", "relative_intensity": null, "raman_active": false, "kinetic_energy": "O 54%, Na 24%, Ce 16%"}, {"frequency_cm-1": 46, "symmetry": "B1g", "relative_intensity": null, "raman_active": true, "kinetic_energy": "Ce 69%, O 24%"}, {"frequency_cm-1": 48, "symmetry": "B3g", "relative_intensity": null, "raman_active": true, "kinetic_energy": "O 88%", "motion": "turns P₂O₇ groups"}, {"frequency_cm-1": 53, "symmetry": "Ag", "relative_intensity": null, "raman_active": true, "kinetic_energy": "Ce 56%, O 27%, P 16%"}, {"frequency_cm-1": 72, "symmetry": "Ag", "relative_intensity": null, "raman_active": true, "kinetic_energy": "O 44%, Ce 39%"}, {"frequency_cm-1": 81, "symmetry": "B1g", "relative_intensity": null, "raman_active": true, "kinetic_energy": "O 81%, P 19%", "motion": "turns P₂O₇ groups"}, {"frequency_cm-1": 83, "symmetry": "B3g", "relative_intensity": null, "raman_active": true, "kinetic_energy": "O 78%, P 16%", "motion": "turns P₂O₇ groups"}, {"frequency_cm-1": 89, "symmetry": "B2u (∥ b)", "relative_intensity": 8, "raman_active": false, "kinetic_energy": "O 53%, Ce 33%"}, {"frequency_cm-1": 91, "symmetry": "Au", "relative_intensity": null, "raman_active": false, "kinetic_energy": "O 41%, Ce 33%, Na 26%"}, {"frequency_cm-1": 91, "symmetry": "Ag", "relative_intensity": null, "raman_active": true, "kinetic_energy": "Ce 38%, O 30%, P 19%"}, {"frequency_cm-1": 95, "symmetry": "B3g", "relative_intensity": null, "raman_active": true, "kinetic_energy": "Ce 76%, O 16%"}, {"frequency_cm-1": 101, "symmetry": "B2g", "relative_intensity": null, "raman_active": true, "kinetic_energy": "O 53%, P 23%, Ce 21%"}, {"frequency_cm-1": 106, "symmetry": "B1u (∥ c)", "relative_intensity": 0, "raman_active": false, "kinetic_energy": "O 55%, P 29%"}, {"frequency_cm-1": 116, "symmetry": "Au", "relative_intensity": null, "raman_active": false, "kinetic_energy": "O 64%, Na 24%"}, {"frequency_cm-1": 118, "symmetry": "B3u (∥ a)", "relative_intensity": 6, "raman_active": false, "kinetic_energy": "Ce 52%, O 25%"}, {"frequency_cm-1": 118, "symmetry": "B2u (∥ b)", "relative_intensity": 8, "raman_active": false, "kinetic_energy": "O 54%, Na 40%"}, {"frequency_cm-1": 124, "symmetry": "B2g", "relative_intensity": null, "raman_active": true, "kinetic_energy": "Ce 37%, O 34%, P 18%"}, {"frequency_cm-1": 128, "symmetry": "B3u (∥ a)", "relative_intensity": 1, "raman_active": false, "kinetic_energy": "Ce 41%, O 26%, Na 20%"}, {"frequency_cm-1": 129, "symmetry": "B1u (∥ c)", "relative_intensity": 1, "raman_active": false, "kinetic_energy": "Ce 38%, O 34%"}, {"frequency_cm-1": 137, "symmetry": "B1g", "relative_intensity": null, "raman_active": true, "kinetic_energy": "O 57%, Na 39%"}, {"frequency_cm-1": 139, "symmetry": "Au", "relative_intensity": null, "raman_active": false, "kinetic_energy": "O 57%, Ce 28%"}, {"frequency_cm-1": 142, "symmetry": "B2g", "relative_intensity": null, "raman_active": true, "kinetic_energy": "Na 66%, O 21%"}, {"frequency_cm-1": 144, "symmetry": "Ag", "relative_intensity": null, "raman_active": true, "kinetic_energy": "Ce 31%, Na 30%, O 23%"}, {"frequency_cm-1": 148, "symmetry": "B3g", "relative_intensity": null, "raman_active": true, "kinetic_energy": "Na 48%, O 47%"}, {"frequency_cm-1": 152, "symmetry": "B3u (∥ a)", "relative_intensity": 1, "raman_active": false, "kinetic_energy": "O 35%, Ce 25%, Na 23%"}, {"frequency_cm-1": 153, "symmetry": "B2u (∥ b)", "relative_intensity": 9, "raman_active": false, "kinetic_energy": "O 76%, Ce 16%", "motion": "turns P₂O₇ groups"}, {"frequency_cm-1": 154, "symmetry": "Ag", "relative_intensity": null, "raman_active": true, "kinetic_energy": "Na 66%, O 21%"}, {"frequency_cm-1": 158, "symmetry": "B3g", "relative_intensity": null, "raman_active": true, "kinetic_energy": "O 64%, P 24%", "motion": "shifts P₂O₇ groups"}, {"frequency_cm-1": 161, "symmetry": "B1u (∥ c)", "relative_intensity": 0, "raman_active": false, "kinetic_energy": "Na 57%, Ce 22%"}, {"frequency_cm-1": 162, "symmetry": "Au", "relative_intensity": null, "raman_active": false, "kinetic_energy": "O 83%"}, {"frequency_cm-1": 164, "symmetry": "B2g", "relative_intensity": null, "raman_active": true, "kinetic_energy": "Ce 71%, O 18%"}, {"frequency_cm-1": 164, "symmetry": "B1g", "relative_intensity": null, "raman_active": true, "kinetic_energy": "O 75%"}, {"frequency_cm-1": 173, "symmetry": "B1g", "relative_intensity": null, "raman_active": true, "kinetic_energy": "O 57%, Ce 20%, Na 17%"}, {"frequency_cm-1": 174, "symmetry": "B2g", "relative_intensity": null, "raman_active": true, "kinetic_energy": "Na 64%, O 18%"}, {"frequency_cm-1": 175, "symmetry": "B1u (∥ c)", "relative_intensity": 4, "raman_active": false, "kinetic_energy": "Na 57%, Ce 29%"}, {"frequency_cm-1": 177, "symmetry": "B3u (∥ a)", "relative_intensity": 1, "raman_active": false, "kinetic_energy": "Na 58%, Ce 30%"}, {"frequency_cm-1": 181, "symmetry": "Au", "relative_intensity": null, "raman_active": false, "kinetic_energy": "O 77%", "motion": "turns P₂O₇ groups"}, {"frequency_cm-1": 182, "symmetry": "B2u (∥ b)", "relative_intensity": 0, "raman_active": false, "kinetic_energy": "O 80%, Na 16%", "motion": "bends P₂O₇ groups"}, {"frequency_cm-1": 191, "symmetry": "B1u (∥ c)", "relative_intensity": 0, "raman_active": false, "kinetic_energy": "O 37%, Na 31%, Ce 26%"}, {"frequency_cm-1": 193, "symmetry": "B3u (∥ a)", "relative_intensity": 1, "raman_active": false, "kinetic_energy": "O 41%, Na 40%"}, {"frequency_cm-1": 197, "symmetry": "Ag", "relative_intensity": null, "raman_active": true, "kinetic_energy": "Na 51%, O 36%"}, {"frequency_cm-1": 207, "symmetry": "B2g", "relative_intensity": null, "raman_active": true, "kinetic_energy": "Ce 48%, O 30%"}, {"frequency_cm-1": 214, "symmetry": "B3g", "relative_intensity": null, "raman_active": true, "kinetic_energy": "O 91%", "motion": "bends P₂O₇ groups"}, {"frequency_cm-1": 219, "symmetry": "B2u (∥ b)", "relative_intensity": 1, "raman_active": false, "kinetic_energy": "O 87%", "motion": "bends P₂O₇ groups"}, {"frequency_cm-1": 223, "symmetry": "Ag", "relative_intensity": null, "raman_active": true, "kinetic_energy": "O 54%, Ce 17%", "motion": "stretches Ce–O"}, {"frequency_cm-1": 223, "symmetry": "B1u (∥ c)", "relative_intensity": 23, "raman_active": false, "kinetic_energy": "O 61%, Ce 28%", "motion": "stretches Ce–O"}, {"frequency_cm-1": 225, "symmetry": "B3u (∥ a)", "relative_intensity": 9, "raman_active": false, "kinetic_energy": "O 52%, Na 28%, P 17%"}, {"frequency_cm-1": 227, "symmetry": "B2g", "relative_intensity": null, "raman_active": true, "kinetic_energy": "O 53%, Na 36%"}, {"frequency_cm-1": 228, "symmetry": "B1g", "relative_intensity": null, "raman_active": true, "kinetic_energy": "O 96%", "motion": "bends P₂O₇ groups"}, {"frequency_cm-1": 246, "symmetry": "B1u (∥ c)", "relative_intensity": 0, "raman_active": false, "kinetic_energy": "O 63%, Na 22%"}, {"frequency_cm-1": 249, "symmetry": "Ag", "relative_intensity": null, "raman_active": true, "kinetic_energy": "O 65%, Na 20%", "motion": "bends P₂O₇ groups"}, {"frequency_cm-1": 266, "symmetry": "B3u (∥ a)", "relative_intensity": 3, "raman_active": false, "kinetic_energy": "O 79%", "motion": "bends P₂O₇ groups"}, {"frequency_cm-1": 271, "symmetry": "B2g", "relative_intensity": null, "raman_active": true, "kinetic_energy": "O 76%", "motion": "bends P₂O₇ groups"}, {"frequency_cm-1": 299, "symmetry": "Ag", "relative_intensity": null, "raman_active": true, "kinetic_energy": "O 91%", "motion": "bends P₂O₇ groups"}, {"frequency_cm-1": 301, "symmetry": "B3u (∥ a)", "relative_intensity": 0, "raman_active": false, "kinetic_energy": "O 90%", "motion": "bends P₂O₇ groups"}, {"frequency_cm-1": 309, "symmetry": "B2u (∥ b)", "relative_intensity": 0, "raman_active": false, "kinetic_energy": "O 89%", "motion": "bends P₂O₇ groups"}, {"frequency_cm-1": 310, "symmetry": "Au", "relative_intensity": null, "raman_active": false, "kinetic_energy": "O 89%", "motion": "bends P₂O₇ groups"}, {"frequency_cm-1": 310, "symmetry": "B2g", "relative_intensity": null, "raman_active": true, "kinetic_energy": "O 86%", "motion": "bends P₂O₇ groups"}, {"frequency_cm-1": 313, "symmetry": "B1g", "relative_intensity": null, "raman_active": true, "kinetic_energy": "O 91%", "motion": "bends P₂O₇ groups"}, {"frequency_cm-1": 317, "symmetry": "B3u (∥ a)", "relative_intensity": 2, "raman_active": false, "kinetic_energy": "O 81%, P 18%", "motion": "bends P₂O₇ groups"}, {"frequency_cm-1": 319, "symmetry": "B3g", "relative_intensity": null, "raman_active": true, "kinetic_energy": "O 90%", "motion": "bends P₂O₇ groups"}, {"frequency_cm-1": 327, "symmetry": "Ag", "relative_intensity": null, "raman_active": true, "kinetic_energy": "O 85%", "motion": "bends P₂O₇ groups"}, {"frequency_cm-1": 328, "symmetry": "B1u (∥ c)", "relative_intensity": 0, "raman_active": false, "kinetic_energy": "O 86%", "motion": "bends P₂O₇ groups"}, {"frequency_cm-1": 351, "symmetry": "B1u (∥ c)", "relative_intensity": 0, "raman_active": false, "kinetic_energy": "O 74%, P 25%", "motion": "bends P₂O₇ groups"}, {"frequency_cm-1": 363, "symmetry": "B2g", "relative_intensity": null, "raman_active": true, "kinetic_energy": "O 75%, P 25%", "motion": "bends P₂O₇ groups"}, {"frequency_cm-1": 442, "symmetry": "B2u (∥ b)", "relative_intensity": 0, "raman_active": false, "kinetic_energy": "O 98%", "motion": "bends P₂O₇ groups"}, {"frequency_cm-1": 445, "symmetry": "Au", "relative_intensity": null, "raman_active": false, "kinetic_energy": "O 98%", "motion": "bends P₂O₇ groups"}, {"frequency_cm-1": 453, "symmetry": "B1g", "relative_intensity": null, "raman_active": true, "kinetic_energy": "O 99%", "motion": "bends P₂O₇ groups"}, {"frequency_cm-1": 454, "symmetry": "B3g", "relative_intensity": null, "raman_active": true, "kinetic_energy": "O 99%", "motion": "bends P₂O₇ groups"}, {"frequency_cm-1": 461, "symmetry": "B1u (∥ c)", "relative_intensity": 2, "raman_active": false, "kinetic_energy": "O 92%", "motion": "bends P₂O₇ groups"}, {"frequency_cm-1": 467, "symmetry": "B2g", "relative_intensity": null, "raman_active": true, "kinetic_energy": "O 93%", "motion": "bends P₂O₇ groups"}, {"frequency_cm-1": 477, "symmetry": "B3u (∥ a)", "relative_intensity": 5, "raman_active": false, "kinetic_energy": "O 90%", "motion": "bends P₂O₇ groups"}, {"frequency_cm-1": 478, "symmetry": "Ag", "relative_intensity": null, "raman_active": true, "kinetic_energy": "O 91%", "motion": "bends P₂O₇ groups"}, {"frequency_cm-1": 516, "symmetry": "Ag", "relative_intensity": null, "raman_active": true, "kinetic_energy": "O 67%, P 32%", "motion": "bends P₂O₇ groups"}, {"frequency_cm-1": 517, "symmetry": "B2g", "relative_intensity": null, "raman_active": true, "kinetic_energy": "O 72%, P 27%", "motion": "bends P₂O₇ groups"}, {"frequency_cm-1": 519, "symmetry": "B3u (∥ a)", "relative_intensity": 1, "raman_active": false, "kinetic_energy": "O 65%, P 35%", "motion": "bends P₂O₇ groups"}, {"frequency_cm-1": 523, "symmetry": "B1g", "relative_intensity": null, "raman_active": true, "kinetic_energy": "O 73%, P 26%", "motion": "bends P₂O₇ groups"}, {"frequency_cm-1": 523, "symmetry": "B3g", "relative_intensity": null, "raman_active": true, "kinetic_energy": "O 73%, P 26%", "motion": "bends P₂O₇ groups"}, {"frequency_cm-1": 527, "symmetry": "B1u (∥ c)", "relative_intensity": 0, "raman_active": false, "kinetic_energy": "O 76%, P 22%", "motion": "bends P₂O₇ groups"}, {"frequency_cm-1": 531, "symmetry": "B2u (∥ b)", "relative_intensity": 0, "raman_active": false, "kinetic_energy": "O 76%, P 24%", "motion": "bends P₂O₇ groups"}, {"frequency_cm-1": 532, "symmetry": "Au", "relative_intensity": null, "raman_active": false, "kinetic_energy": "O 76%, P 24%", "motion": "bends P₂O₇ groups"}, {"frequency_cm-1": 543, "symmetry": "B1u (∥ c)", "relative_intensity": 14, "raman_active": false, "kinetic_energy": "O 60%, P 39%", "motion": "bends P₂O₇ groups"}, {"frequency_cm-1": 547, "symmetry": "Ag", "relative_intensity": null, "raman_active": true, "kinetic_energy": "O 65%, P 34%", "motion": "bends P₂O₇ groups"}, {"frequency_cm-1": 549, "symmetry": "B3u (∥ a)", "relative_intensity": 20, "raman_active": false, "kinetic_energy": "O 71%, P 28%", "motion": "bends P₂O₇ groups"}, {"frequency_cm-1": 557, "symmetry": "Au", "relative_intensity": null, "raman_active": false, "kinetic_energy": "O 74%, P 26%", "motion": "bends P₂O₇ groups"}, {"frequency_cm-1": 561, "symmetry": "B2u (∥ b)", "relative_intensity": 8, "raman_active": false, "kinetic_energy": "O 73%, P 26%", "motion": "bends P₂O₇ groups"}, {"frequency_cm-1": 566, "symmetry": "B3g", "relative_intensity": null, "raman_active": true, "kinetic_energy": "O 75%, P 24%", "motion": "bends P₂O₇ groups"}, {"frequency_cm-1": 570, "symmetry": "B1g", "relative_intensity": null, "raman_active": true, "kinetic_energy": "O 75%, P 24%", "motion": "bends P₂O₇ groups"}, {"frequency_cm-1": 581, "symmetry": "B2g", "relative_intensity": null, "raman_active": true, "kinetic_energy": "O 67%, P 30%", "motion": "bends P₂O₇ groups"}, {"frequency_cm-1": 609, "symmetry": "B3u (∥ a)", "relative_intensity": 2, "raman_active": false, "kinetic_energy": "O 77%, P 23%", "motion": "bends P₂O₇ groups"}, {"frequency_cm-1": 610, "symmetry": "Ag", "relative_intensity": null, "raman_active": true, "kinetic_energy": "O 77%, P 23%", "motion": "bends P₂O₇ groups"}, {"frequency_cm-1": 622, "symmetry": "B2g", "relative_intensity": null, "raman_active": true, "kinetic_energy": "O 83%, P 17%", "motion": "bends P₂O₇ groups"}, {"frequency_cm-1": 626, "symmetry": "B1u (∥ c)", "relative_intensity": 0, "raman_active": false, "kinetic_energy": "O 83%, P 16%", "motion": "bends P₂O₇ groups"}, {"frequency_cm-1": 746, "symmetry": "B1u (∥ c)", "relative_intensity": 2, "raman_active": false, "kinetic_energy": "P 51%, O 49%", "motion": "stretches P–O symmetrically"}, {"frequency_cm-1": 749, "symmetry": "B3u (∥ a)", "relative_intensity": 4, "raman_active": false, "kinetic_energy": "O 50%, P 49%", "motion": "stretches P–O symmetrically"}, {"frequency_cm-1": 769, "symmetry": "B2g", "relative_intensity": null, "raman_active": true, "kinetic_energy": "O 55%, P 45%", "motion": "stretches P–O symmetrically"}, {"frequency_cm-1": 773, "symmetry": "Ag", "relative_intensity": null, "raman_active": true, "kinetic_energy": "O 55%, P 45%", "motion": "stretches P–O symmetrically"}, {"frequency_cm-1": 927, "symmetry": "Ag", "relative_intensity": null, "raman_active": true, "kinetic_energy": "O 77%, P 23%", "motion": "stretches P–O antisymmetrically"}, {"frequency_cm-1": 940, "symmetry": "B1u (∥ c)", "relative_intensity": 41, "raman_active": false, "kinetic_energy": "O 75%, P 25%", "motion": "stretches P–O antisymmetrically"}, {"frequency_cm-1": 944, "symmetry": "B2g", "relative_intensity": null, "raman_active": true, "kinetic_energy": "O 74%, P 25%", "motion": "stretches P–O antisymmetrically"}, {"frequency_cm-1": 947, "symmetry": "B3u (∥ a)", "relative_intensity": 27, "raman_active": false, "kinetic_energy": "O 77%, P 23%", "motion": "stretches P–O antisymmetrically"}, {"frequency_cm-1": 999, "symmetry": "B2g", "relative_intensity": null, "raman_active": true, "kinetic_energy": "O 96%", "motion": "stretches P–O"}, {"frequency_cm-1": 999, "symmetry": "Ag", "relative_intensity": null, "raman_active": true, "kinetic_energy": "O 97%", "motion": "stretches P–O"}, {"frequency_cm-1": 1002, "symmetry": "B1u (∥ c)", "relative_intensity": 0, "raman_active": false, "kinetic_energy": "O 97%", "motion": "stretches P–O"}, {"frequency_cm-1": 1002, "symmetry": "B3u (∥ a)", "relative_intensity": 4, "raman_active": false, "kinetic_energy": "O 96%", "motion": "stretches P–O"}, {"frequency_cm-1": 1050, "symmetry": "B3u (∥ a)", "relative_intensity": 5, "raman_active": false, "kinetic_energy": "O 82%, P 18%", "motion": "stretches P–O symmetrically"}, {"frequency_cm-1": 1053, "symmetry": "B1u (∥ c)", "relative_intensity": 11, "raman_active": false, "kinetic_energy": "O 82%, P 18%", "motion": "stretches P–O symmetrically"}, {"frequency_cm-1": 1055, "symmetry": "B2u (∥ b)", "relative_intensity": 24, "raman_active": false, "kinetic_energy": "O 56%, P 44%", "motion": "stretches P–O antisymmetrically"}, {"frequency_cm-1": 1055, "symmetry": "B1g", "relative_intensity": null, "raman_active": true, "kinetic_energy": "O 56%, P 44%", "motion": "stretches P–O antisymmetrically"}, {"frequency_cm-1": 1057, "symmetry": "Au", "relative_intensity": null, "raman_active": false, "kinetic_energy": "O 56%, P 44%", "motion": "stretches P–O antisymmetrically"}, {"frequency_cm-1": 1057, "symmetry": "B3g", "relative_intensity": null, "raman_active": true, "kinetic_energy": "O 56%, P 44%", "motion": "stretches P–O antisymmetrically"}, {"frequency_cm-1": 1072, "symmetry": "Ag", "relative_intensity": null, "raman_active": true, "kinetic_energy": "O 77%, P 23%", "motion": "stretches P–O symmetrically"}, {"frequency_cm-1": 1072, "symmetry": "B2g", "relative_intensity": null, "raman_active": true, "kinetic_energy": "O 77%, P 23%", "motion": "stretches P–O symmetrically"}, {"frequency_cm-1": 1079, "symmetry": "Au", "relative_intensity": null, "raman_active": false, "kinetic_energy": "O 57%, P 43%", "motion": "stretches P–O antisymmetrically"}, {"frequency_cm-1": 1081, "symmetry": "B2u (∥ b)", "relative_intensity": 100, "raman_active": false, "kinetic_energy": "O 56%, P 44%", "motion": "stretches P–O antisymmetrically"}, {"frequency_cm-1": 1085, "symmetry": "B3g", "relative_intensity": null, "raman_active": true, "kinetic_energy": "O 56%, P 44%", "motion": "stretches P–O antisymmetrically"}, {"frequency_cm-1": 1088, "symmetry": "B1g", "relative_intensity": null, "raman_active": true, "kinetic_energy": "O 55%, P 45%", "motion": "stretches P–O antisymmetrically"}, {"frequency_cm-1": 1128, "symmetry": "Ag", "relative_intensity": null, "raman_active": true, "kinetic_energy": "O 59%, P 41%", "motion": "stretches P–O antisymmetrically"}, {"frequency_cm-1": 1135, "symmetry": "B1u (∥ c)", "relative_intensity": 75, "raman_active": false, "kinetic_energy": "O 57%, P 42%", "motion": "stretches P–O antisymmetrically"}, {"frequency_cm-1": 1142, "symmetry": "B2g", "relative_intensity": null, "raman_active": true, "kinetic_energy": "O 61%, P 39%", "motion": "stretches P–O antisymmetrically"}, {"frequency_cm-1": 1155, "symmetry": "B3u (∥ a)", "relative_intensity": 36, "raman_active": false, "kinetic_energy": "O 60%, P 40%", "motion": "stretches P–O antisymmetrically"}, {"frequency_cm-1": 1156, "symmetry": "Ag", "relative_intensity": null, "raman_active": true, "kinetic_energy": "O 60%, P 40%", "motion": "stretches P–O antisymmetrically"}, {"frequency_cm-1": 1192, "symmetry": "B1u (∥ c)", "relative_intensity": 0, "raman_active": false, "kinetic_energy": "O 58%, P 42%", "motion": "stretches P–O antisymmetrically"}, {"frequency_cm-1": 1203, "symmetry": "B2g", "relative_intensity": null, "raman_active": true, "kinetic_energy": "O 57%, P 43%", "motion": "stretches P–O antisymmetrically"}, {"frequency_cm-1": 1225, "symmetry": "B3u (∥ a)", "relative_intensity": 2, "raman_active": false, "kinetic_energy": "O 58%, P 42%", "motion": "stretches P–O antisymmetrically"}]}}, "ground_state": {"method": "r²SCAN+U", "program": "dft", "energy_above_hull_meV_per_atom": 1, "magnetic_order": "ferromagnetic", "kind_of_order_is_decided_in_this_method": false}, "notes_on_the_results": {"notes": ["No line or strength counts as a value, since the structure is unstable.", "The Born charges, as means over directions and each element's atoms, are 1.14 for Na, 4.25 for Ce, 3.51 for P and −1.77 for O. A line's dipole needn't follow from the mean Born charges, since their principal values run from 2.79 to 4.24 for P and from −3.59 to −0.96 for O.", "An imaginary frequency means that in r²SCAN+U the crystal would distort along that vibration. Moving the atoms along the vibration at 65i cm⁻¹ would lower the space group to P2_12_12_1.", "The remaining notes are on the crystal's structure and ground state.", "The magnetic order is undecided, since the lowest states are too close to rank with confidence.", "The gap depends on the order: in r²SCAN+U and on the same k-points, another state, with opposed spins and no net moment, has a gap that is 0.07 eV wider."]}, "run_times": {"this_property": ["r²SCAN+U finite-difference Γ-point phonons with their ground state (44 atoms, 36 k-points, spin-polarised): 4.0 h on 16 vCPUs (Intel Xeon).", "r²SCAN+U single point with Berry-phase polarisation, 41 runs (44 atoms, 72 k-points, spin-polarised): 5.2 to 26 min each on 16 vCPUs, summing to 8.9 h.", "HSE06 single point (44 atoms, 8 k-points, spin-polarised): 11 min on 16 vCPUs (AMD EPYC).", "HSE06 DFPT permittivity and Born charges with their ground state (44 atoms, 8 k-points, spin-polarised): 57 min on 32 vCPUs (Intel Xeon).", "Together these used 240 vCPU-hours."]}}